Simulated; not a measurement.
{"formula": "Co5Ga6", "space_group": "Immm", "property": "magnetic moments under pressure", "method": {"name": "r²SCAN, from cells of slightly less and more volume with the shape and atoms relaxed, at 0 K", "program": "dft", "known_error": "In our tests of r²SCAN on three strongly magnetic metals, the net moment's fall with pressure was within 12% of the measured one in two of them, but three times too small in YFe₂, and in 29 crystals whose d ln m/d ln V was 1 or more, another meta-GGA found no magnetic order in half, and typically differed by a factor of two in the rest."}, "notes": ["Those differ slightly, which adds to the error of any difference between the runs, and can by itself fail a check.", "The remaining notes are on the crystal's structure and ground state.", "r²SCAN puts the magnetic metals Cr, Fe and Co too low in energy beside many of their compounds, so one that has been made can seem unstable, most of all where that element is among its competing phases.", "r²SCAN can give a metal moments that are too large, or that the real one lacks, and can choose the wrong order."], "caution": "The crystal's structure or ground state is in some doubt; see the notes after the results.", "values": {"log_moment_slope_with_log_volume": null, "hydrostatic_bulk_modulus_GPa": null}, "structure": {"cell": {"a": 4.039, "b": 5.594, "c": 12.073}, "sites": [["Co", "2a", 0, 0, 0], ["Co", "4i", 0, 0, 0.3277], ["Co", "4j", 0.5, 0, 0.1626], ["Ga", "4h", 0, 0.2353, 0.5], ["Ga", "8l", 0, 0.2575, 0.1622]], "relaxed_in": "r²SCAN", "starting_structure": "a calculated one from the Alexandria database"}, "ground_state": {"method": "r²SCAN", "program": "dft", "energy_above_hull_meV_per_atom": 11, "magnetic_order": "antiferromagnetic"}, "notes_on_the_results": {"notes": ["Under pressure the cell's shape doesn't follow smoothly, so the numbers that follow may be far off, and don't count as results. With 2% less and more volume (steps of 0.02 in ln V), and the shape and atoms relaxed, in the same magnetic order, the pressure changes by +3.69 and −3.92 GPa, which is a bulk modulus of 190 GPa. Each 1% of volume changes a by 0.52%, b by −0.01% and c by 0.49%. The integral of the spin density's size, which is 0.36 μB per atom, changes by −19.57% when squeezed and by +14.28% when stretched, but some spins turn over, so no slope is given.", "The remaining notes are on the crystal's structure and ground state.", "In its magnetic order, a distortion strains the crystal by up to 0.5% and shifts atoms by up to 0.01 Å, which is averaged out in the structure that is given."]}, "run_times": {"this_property": ["r²SCAN relaxation in a fixed cell, 8 runs (22 atoms, 384 k-points, spin-polarised): from 64 s (2 steps) to 5.0 min (7 steps) on 16 vCPUs (AMD EPYC), summing to 23 min.", "r²SCAN relaxation in a fixed cell (22 atoms, 384 k-points, spin-polarised, 4 steps): 7.8 min on 16 vCPUs (AMD EPYC).", "Together these used 8.2 vCPU-hours."]}}